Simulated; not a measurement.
{"series": "Scattering at the faces of W (bcc), with about half of a further layer, on the sites nearest to one point", "what_changes": "the face", "about": "These values are gathered from the members' own records, and the series may have further members that aren't given here. A pair of members is compared in the methods that have both. The methods disagree on it if two put it in opposite orders, each by more than any stated margin, and it's otherwise too close to tell if one is within that margin. Signs are counted likewise. A percentage is null where the mean size is within the margin. Agreement between methods doesn't show that they're right.", "quantities": [{"quantity": "drift_lost", "methods_and_checks": ["Plane-wave PAW DFT in the DFT code gave the probabilities with which the face reflects each Bloch state at the Fermi level of a half-infinite crystal into each other one. Boltzmann's equation then gave what that costs a current along the face, with the crystal's own band velocities and one mean free path for all states. Nothing is fitted. Structures were relaxed in r²SCAN (with rVV10 under a sheet), in cells about 1 nm wide, but for steps and ordered layers. A learned potential first relaxed any defects and roughness, and annealed or melted any cover that was laid at random, which may have ordered. All methods share those structures. Faces and their endings were chosen by their geometry, and not by their energies. drift_lost is 0 for a face that keeps every electron's velocity along it, and 1 for a diffuse one, and it passes 1 where electrons are turned back. One minus it is the specularity that gives a thick film the same resistivity under Fuchs' boundary condition on this crystal's own Fermi surface. That isn't the one that the free-electron formula would fit, nor the share that keeps its wavevector. The added resistivity times the thickness is for one such face on a film that is much thicker than the mean free path, and doesn't depend on that path. Both are means over the current's directions in the face, unless one is named. A point defect's cross-section is the rise in drift_lost over the flat bare face's, times the area for each defect. The atoms are frozen. Left out are roughness on scales beyond the cell, any conduction by surface states or by a covering layer itself, collisions while an electron lingers at the face, and a thin film's own quantised bands. This method missed its lab check. The main method differed from 14 measured rises in resistivity of thin single-crystal films, of 6 elemental metals, by a factor of 1.8 on average (all too low), with a guessed roughness or cover and the other face diffuse. In the one magnet it was over fourfold too low. It differed from 12 measured effects of covering or roughening a face by a factor of 2.0 on average, and on differences between one metal's covers did hardly better than predicting none. Nearly all of those measurements are from one laboratory. No compound has a firm check. Earlier calculations of scattering at faces missed too. For adsorbates in eight small cells, a cutoff of 570 eV, a thicker slab and a denser self-consistent mesh each moved drift_lost by at most 1.5%, four times the summed k-points by at most 3% (but one bare face's by 7%), and a deeper and finer relaxation by at most 6%. Cells 1.5 times as wide moved it by at most 3% for four rough faces and by +13% for an oxidised one, and raised four lone adsorbates' cross-sections by 0 to 23%. A smearing of 0.2 eV can itself change a face's reflections. Quantum wave packets, in tight-binding models fitted to DFT, were run on wide unrelaxed films 4 to 10 nm thick, with a lifetime of 15 fs. Their rise over the bulk's resistivity was the following multiple of this model's for the same finite film: 1.07 to 1.4 for rough Cu(111) and Cu(100), 1.4 to 1.6 for rough Rh(111), 1.6 to 2.4 for rough Mo(100), 0.8 to 0.9 for flat Cu(111), 1.2 to 1.3 for flat Rh(111), and 1.6 to 1.9 for flat Mo(100). On flat Cu(100) they gave a rise of 2 to 4%, where this model gives under 0.5%."], "members": [{"member": "W(110)", "note": "It has one in each 114 Å². A whole layer of the conductor is 2.24 Å thick.", "r²SCAN": 0.703, "PBEsol": 0.732, "LAK": 0.685, "PBEsol+SOC": 0.741}, {"member": "W(100)", "note": "It has one in each 161 Å². A whole layer of the conductor is 1.58 Å thick. In this cell the flat bare face is reconstructed, with its outermost atoms 0.27 Å rms off the crystal's period. It may differ in another cell or when warm.", "r²SCAN": 0.811, "PBEsol": 0.804, "LAK": 0.854, "PBEsol+SOC": 0.754}], "agreement": {"margin": 0.02, "all methods": {"on_each_member's_sign": {"agree": 2, "disagree": 0}, "on_each_pair's_order": {"agree": 0, "disagree": 0, "too_close_to_tell": 1}}, "PBEsol against r²SCAN": {"on_each_member's_sign": {"agree": 2, "disagree": 0}, "on_each_pair's_order": {"agree": 1, "disagree": 0}, "mean_difference": 0.011, "mean_absolute_difference_as_percent_of_the_mean_size": 2.4, "mean_absolute_difference_in_changes_between_members_as_percent_of_their_mean_size": 33.3}, "LAK against r²SCAN": {"on_each_member's_sign": {"agree": 2, "disagree": 0}, "on_each_pair's_order": {"agree": 1, "disagree": 0}, "mean_difference": 0.0125, "mean_absolute_difference_as_percent_of_the_mean_size": 4.0, "mean_absolute_difference_in_changes_between_members_as_percent_of_their_mean_size": 56.5}, "PBEsol+SOC against r²SCAN": {"on_each_member's_sign": {"agree": 2, "disagree": 0}, "on_each_pair's_order": {"agree": 0, "disagree": 0, "too_close_to_tell": 1}, "mean_difference": -0.0095, "mean_absolute_difference_as_percent_of_the_mean_size": 6.3, "mean_absolute_difference_in_changes_between_members_as_percent_of_their_mean_size": 88.0}}}, {"quantity": "one face's added resistivity times the film's thickness, in µΩ cm nm", "methods_and_checks": ["Plane-wave PAW DFT in the DFT code gave the probabilities with which the face reflects each Bloch state at the Fermi level of a half-infinite crystal into each other one. Boltzmann's equation then gave what that costs a current along the face, with the crystal's own band velocities and one mean free path for all states. Nothing is fitted. Structures were relaxed in r²SCAN (with rVV10 under a sheet), in cells about 1 nm wide, but for steps and ordered layers. A learned potential first relaxed any defects and roughness, and annealed or melted any cover that was laid at random, which may have ordered. All methods share those structures. Faces and their endings were chosen by their geometry, and not by their energies. drift_lost is 0 for a face that keeps every electron's velocity along it, and 1 for a diffuse one, and it passes 1 where electrons are turned back. One minus it is the specularity that gives a thick film the same resistivity under Fuchs' boundary condition on this crystal's own Fermi surface. That isn't the one that the free-electron formula would fit, nor the share that keeps its wavevector. The added resistivity times the thickness is for one such face on a film that is much thicker than the mean free path, and doesn't depend on that path. Both are means over the current's directions in the face, unless one is named. A point defect's cross-section is the rise in drift_lost over the flat bare face's, times the area for each defect. The atoms are frozen. Left out are roughness on scales beyond the cell, any conduction by surface states or by a covering layer itself, collisions while an electron lingers at the face, and a thin film's own quantised bands. This method missed its lab check. The main method differed from 14 measured rises in resistivity of thin single-crystal films, of 6 elemental metals, by a factor of 1.8 on average (all too low), with a guessed roughness or cover and the other face diffuse. In the one magnet it was over fourfold too low. It differed from 12 measured effects of covering or roughening a face by a factor of 2.0 on average, and on differences between one metal's covers did hardly better than predicting none. Nearly all of those measurements are from one laboratory. No compound has a firm check. Earlier calculations of scattering at faces missed too. For adsorbates in eight small cells, a cutoff of 570 eV, a thicker slab and a denser self-consistent mesh each moved drift_lost by at most 1.5%, four times the summed k-points by at most 3% (but one bare face's by 7%), and a deeper and finer relaxation by at most 6%. Cells 1.5 times as wide moved it by at most 3% for four rough faces and by +13% for an oxidised one, and raised four lone adsorbates' cross-sections by 0 to 23%. A smearing of 0.2 eV can itself change a face's reflections. Quantum wave packets, in tight-binding models fitted to DFT, were run on wide unrelaxed films 4 to 10 nm thick, with a lifetime of 15 fs. Their rise over the bulk's resistivity was the following multiple of this model's for the same finite film: 1.07 to 1.4 for rough Cu(111) and Cu(100), 1.4 to 1.6 for rough Rh(111), 1.6 to 2.4 for rough Mo(100), 0.8 to 0.9 for flat Cu(111), 1.2 to 1.3 for flat Rh(111), and 1.6 to 1.9 for flat Mo(100). On flat Cu(100) they gave a rise of 2 to 4%, where this model gives under 0.5%."], "members": [{"member": "W(110)", "note": "It has one in each 114 Å². A whole layer of the conductor is 2.24 Å thick.", "r²SCAN": 10.23, "PBEsol": 9.82, "LAK": 11.18, "PBEsol+SOC": 11.68}, {"member": "W(100)", "note": "It has one in each 161 Å². A whole layer of the conductor is 1.58 Å thick. In this cell the flat bare face is reconstructed, with its outermost atoms 0.27 Å rms off the crystal's period. It may differ in another cell or when warm.", "r²SCAN": 15.78, "PBEsol": 13.91, "LAK": 19.57, "PBEsol+SOC": 15.24}], "agreement": {"margin": 0.3, "all methods": {"on_each_member's_sign": {"agree": 2, "disagree": 0}, "on_each_pair's_order": {"agree": 1, "disagree": 0}}, "PBEsol against r²SCAN": {"on_each_member's_sign": {"agree": 2, "disagree": 0}, "on_each_pair's_order": {"agree": 1, "disagree": 0}, "mean_difference": -1.14, "mean_absolute_difference_as_percent_of_the_mean_size": 8.8, "mean_absolute_difference_in_changes_between_members_as_percent_of_their_mean_size": 26.3}, "LAK against r²SCAN": {"on_each_member's_sign": {"agree": 2, "disagree": 0}, "on_each_pair's_order": {"agree": 1, "disagree": 0}, "mean_difference": 2.37, "mean_absolute_difference_as_percent_of_the_mean_size": 18.2, "mean_absolute_difference_in_changes_between_members_as_percent_of_their_mean_size": 51.2}, "PBEsol+SOC against r²SCAN": {"on_each_member's_sign": {"agree": 2, "disagree": 0}, "on_each_pair's_order": {"agree": 1, "disagree": 0}, "mean_difference": 0.455, "mean_absolute_difference_as_percent_of_the_mean_size": 7.7, "mean_absolute_difference_in_changes_between_members_as_percent_of_their_mean_size": 35.9}}}]}